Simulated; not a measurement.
{"formula": "ScNi", "space_group": "Pm-3m", "property": "orbital make-up of the electronic states", "method": {"name": "r²SCAN, with Löwdin's projections of the states", "program": "our DFT code", "known_error": "In our tests on 61 crystals, our DFT code and VASP agreed within 0.05 eV on a centre and 1 point on a share nine times in ten, but another choice of orbitals often changes a share by 10 to 60% of itself, and typically moves a centre by 0.1 eV, or by 0.3 for an early metal's d and 0.7 for a metal's p."}, "notes": ["Our DFT code projects the states on free atoms' orbitals, made orthogonal by Löwdin's method, and our own script averages over energy, so counts and shares are approximate.", "A shell's centre is the mean energy of the middle 80% of its filled states, over all its element's atoms, and its marks are the means around their 10% and 90% points. Its count includes its share of the bonds, so a formally empty shell has one too.", "Energies are from the Fermi level, and states are counted down to −12 eV, or −17 for Sc 3d. A shell may have gaps between its marks, so its centre is a mean and needn't be a level. Weight in a distant band can pull a mark far out, and the centre too.", "Densities of states are of both spins, and are converged to about 5%, except beside narrow peaks and in dips. Those at the Fermi level are averaged over about 0.1 eV, so beside a steep edge they take in its tail.", "The rest of the states lies in shells that aren't named, such as most elements' outer s, or in no orbital, as between the atoms. Most metals' empty p shells aren't projected on, so their neighbours' counts and shares take in part of that weight.", "The d shell of Sc is wide enough to take in part of the neighbours' states, so its weight in the filled states and at the Fermi level can be too high."], "values": {"filled_shells": {"Sc 3d": {"electrons_per_atom": 2.0, "centre_eV": -2.22, "lower_mark_eV": -3.8, "upper_mark_eV": -0.4}, "Ni 3d": {"electrons_per_atom": 8.9, "centre_eV": -2.12, "lower_mark_eV": -2.9, "upper_mark_eV": -1.3}}, "states_at_the_fermi_level_per_eV_per_atom": 0.65, "mean_states_per_eV_per_atom_in_ranges_from_the_fermi_level": {"−1.5 to 0 eV": 0.63, "−0.3 to 0 eV": 0.64, "0 to 0.3 eV": 0.7, "0 to 1.5 eV": 1.0}, "shares_at_the_fermi_level_percent": {"Sc 3d": 41, "Ni 3d": 34, "the rest": 25}, "states_at_the_fermi_level_per_eV_per_atom_of_its_element": {"Sc 3d": 0.53, "Ni 3d": 0.45}}, "structure": {"cell": {"a": 3.146}, "sites": [["Sc", "1a", 0, 0, 0], ["Ni", "1b", 0.5, 0.5, 0.5]], "relaxed_in": "r²SCAN", "starting_structure": "a measured one from the Crystallography Open Database"}, "ground_state": {"method": "r²SCAN", "program": "our DFT code", "energy_above_hull_meV_per_atom": 0, "magnetic_order": "none"}, "notes_on_the_results": {"notes": ["Within 1.5 eV of the Fermi level the density of states, per eV and atom and averaged over about 0.1 eV, is highest (2.28) at +1.25 eV. It stays above half of that from +0.98 to +1.38 eV. Within 1.5 eV of the Fermi level it is lowest (0.21) at the upper end of that range."]}, "run_times": {"this_property": ["Our DFT code, r²SCAN single point with density of states (2 atoms, 11×11×11 k-mesh, 21×21×21 k-mesh for the density of states): 5 s on 4 vCPUs (Intel Xeon)."]}}